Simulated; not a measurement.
{"formula": "BiFeF6", "space_group": "R-3", "property": "band gap", "method": {"name": "HSE06, without phonons or spin–orbit coupling, but for the values that name the coupling", "program": "dft", "known_error": "In our tests on 44 magnetic insulators of 3d metals, HSE06 missed the measured gap, mostly an edge of absorption, by 0.7 eV on average, and was usually too wide."}, "notes": ["Whether the gap is direct is judged in the zone of the magnetic cell, which is twice as large as the crystal's primitive cell and folds its bands.", "Excitations within a partly filled d shell can absorb light far below this gap.", "That is with the moments along c, and is only an estimate, since a magnet's band edges may be other states in the two methods.", "The remaining notes are on the crystal's structure and ground state.", "r²SCAN+U can choose the wrong magnetic order, or give one to a crystal that really has none."], "structure": {"cell": {"a": 5.344, "c": 14.754}, "sites": [["Bi", "3a", 0, 0, 0], ["Fe", "3b", 0, 0, 0.5], ["F", "18f", 0.0324, 0.3788, 0.2435]], "relaxed_in": "r²SCAN+U (U = 2.5 eV on Fe)", "starting_structure": "a calculated one, made by putting other elements into a structure from the Materials Project or the Crystallography Open Database and relaxing it with the learned potential PET-OMat"}, "values": {"band_gap_eV": 4.19, "gap_type": "indirect", "least_direct_gap_eV": 4.24, "band_gap_with_spin_orbit_eV": 4.11, "sizes_of_the_largest_moments_within_atomic_spheres_μB": {"Fe": 4.13}}, "ground_state": {"method": "r²SCAN+U", "program": "dft", "energy_above_hull_meV_per_atom": 54, "band_gap_eV": 3.11, "band_gap_with_spin_orbit_eV": 3.03, "magnetic_order": "antiferromagnetic"}, "notes_on_the_results": {"notes": ["The gap with spin–orbit coupling is HSE06's, less the 0.08 eV that the coupling takes from the gap in r²SCAN+U on this structure."]}, "run_times": {"this_property": ["HSE06 single point with band energies (16 atoms, 24 k-points, bands at 4 k-points, spin-polarised): 42 s on 16 vCPUs (Intel Xeon)."]}}